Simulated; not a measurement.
{"material": "P4/nmm ZrSiS(001) on Fm-3m Ac(100)", "family": "joints between two conductors", "design": {"substrate": "Ac", "film": "ZrSiS", "fit": 1}, "method": "One abrupt interface between two stoichiometric slabs in vacuum, at 0 K, with the film strained to the substrate. Indices are on the axes of each space group's standard setting. Each crystal was relaxed beforehand in r²SCAN+rVV10 in VASP. The learned potential PET-MAD ranked its faces and endings, and with D3 chose the arrangement, and but for magnetic metals and some other magnets set the film's thinning and inner displacements and each slab's far face, which DFT holds as they are. r²SCAN+rVV10 in our DFT code (PAW, 480 eV, dipole correction) relaxed up to 6 Å on each side of the interface, and the same atoms of each slab alone, for up to three pairs of endings. The values are those of the pair with the highest work of separation less the cost of its two cuts, which is the potential's less what the bare slabs gain in DFT.", "check_against_measurements": {"summary": "The works were compared with published values for 30 pairs. The 6 pairs of solid elements, whose values rest on estimated surface energies, were 0.27 J/m² off (root mean square), but the 24 of a metal on a carbide, nitride or boride, mostly measured as liquid drops and then raised by 28% (the median by which the solid metals' calculated surface energies exceed their liquids' measured surface tensions), were 1.3 J/m² too high on average, and their differences hardly beat predicting none (1.15 against 1.26 J/m²). The work functions of 41 faces, nearly all of elements, were 0.31 eV off, and 0.11 eV too low on average. Works between other compounds, and the distance, are unchecked. About a fifth of the library was added after this comparison: most of its magnets, ordered alloys and semimetals, every crystal of over 24 atoms, and those with Pr, Nd or a noble gas.", "properties": {"work of separation": {"bar": "missed, with an error in a change of 1.18 J/m², against a bar of 0.45 and 1.44 for predicting no change", "least_change_taken_as_resolved": "1.45 J/m²"}, "contact potential": {"bar": "missed, with an error in a change of 0.41 eV, against a bar of 0.30 and 0.82 for predicting no change", "least_change_taken_as_resolved": "0.45 eV"}}}, "warnings": ["Nothing tests how far the two crystals would react in time, or whether this interface could be grown. Other faces, endings or oxygen contents can give very different values."], "caution": "Some of these results are doubtful; see the notes after them.", "substrate": {"formula": "Ac", "space_group": "Fm-3m", "lattice_lengths_A": [5.657, 5.657, 5.657], "face": "(100)", "cells_in_the_ending": 1, "outer_planes_before_relaxing": "Ac, Ac at 2.8 Å", "bare_work_function_eV": 2.64}, "film": {"formula": "ZrSiS", "space_group": "P4/nmm", "lattice_lengths_A": [3.544, 3.544, 8.116], "face": "(001)", "cells_in_the_ending": 1, "outer_planes_before_relaxing": "S, Zr at 0.9 Å", "on_the_relaxed_bare_face": "each element's outermost atom lies at a depth of 0.0 Å for S, 1.0 Å for Zr and 3.1 Å for Si", "note": "The lattice lengths are the unstrained crystal's, and the bare levels the strained film's.", "bare_work_function_eV": 4.87}, "fit": "5 cells of ZrSiS(001) on 4 of Ac(100), with [2-10] along [011], in 64.0 Å² and 80 atoms; the film is strained by +1.0% and +1.0% in the plane and −0.5% along its normal", "values": {"work_of_separation_J_per_m2": 1.49, "shortest_distance_across_A": 2.98, "contact_potential_eV": 2.23}, "standard_errors": {}, "definitions": {"work_of_separation_J_per_m2": "The energy to part the interface into two relaxed slabs, with the film still strained.", "shortest_distance_across_A": "The shortest distance between an atom of the substrate and one of the film.", "contact_potential_eV": "The film's work function less the substrate's, on the bare faces that join."}, "search": ["the learned potential PET-MAD, with D3's dispersion, relaxed 32 placings, and has a work of separation of 1.83 J/m² for this one", "ZrSiS ends, before relaxing and in one cell of its face, in S, Zr at 0.9 Å"], "other_endings": [], "bonding": "shortest distance across 2.98 Å (S–Ac, the film's atom first); contacts within 1.17 times their covalent radii and 0.7 Å of both atoms' shortest: S–Ac 17.2 per nm² at 2.98–3.71 Å, Zr–Ac 3.1 per nm² at 3.44–3.45 Å", "structure": {"cell_A": [[8.0, 0.0, 0.0], [0.0, 8.0, 0.0], [0.0, 0.0, 40.96]], "symbols": "Ac Ac Ac Ac Ac Ac Ac Ac Ac Ac Ac Ac Ac Ac Ac Ac Ac Ac Ac Ac S Zr Si Si Zr S S Zr Si Si Zr S S Zr Si Si Zr S S Zr Si Si Zr S S Zr Si Si Zr S S Zr Si Si Zr S S Zr Si Si Zr S S Zr Si Si Zr S S Zr Si Si Zr S S Zr Si Si Zr S", "substrate_atoms": 20, "positions_from_the_learned_potential_A": [[8.0, 0.01, 6.67], [2.0, 2.01, 9.28], [0.0, 0.0, 11.96], [2.2, 1.9, 14.66], [0.84, 0.13, 17.81], [8.0, 4.01, 6.67], [2.0, 6.01, 9.28], [0.0, 4.0, 11.96], [1.74, 5.96, 14.69], [7.3, 4.18, 17.78], [4.0, 0.01, 6.67], [6.0, 2.01, 9.28], [4.0, 0.0, 11.96], [6.27, 2.07, 14.69], [4.81, 0.22, 17.58], [4.0, 4.01, 6.67], [6.0, 6.01, 9.28], [4.0, 4.0, 11.96], [5.81, 6.01, 14.67], [3.33, 3.95, 17.54], [4.04, 2.08, 34.29], [6.44, 1.28, 33.35], [5.64, 2.88, 31.2], [4.84, 0.48, 31.2], [4.04, 2.08, 29.05], [6.44, 1.28, 28.17], [4.04, 2.08, 26.2], [6.44, 1.28, 25.33], [5.63, 2.87, 23.18], [4.84, 0.48, 23.16], [4.04, 2.08, 21.0], [6.48, 1.27, 19.9], [5.64, 6.88, 34.29], [0.04, 6.08, 33.35], [7.24, 7.68, 31.2], [6.44, 5.28, 31.2], [5.64, 6.88, 29.05], [0.04, 6.08, 28.17], [5.64, 6.88, 26.2], [0.04, 6.08, 25.33], [7.23, 7.68, 23.19], [6.43, 5.28, 23.18], [5.66, 6.88, 21.04], [0.04, 6.1, 20.02], [0.84, 0.48, 34.29], [3.24, 7.68, 33.35], [2.44, 1.28, 31.2], [1.64, 6.88, 31.2], [0.84, 0.48, 29.05], [3.24, 7.68, 28.17], [0.84, 0.48, 26.2], [3.24, 7.68, 25.33], [2.45, 1.29, 23.18], [1.64, 6.88, 23.18], [0.83, 0.5, 21.12], [3.18, 7.68, 19.98], [2.44, 5.28, 34.29], [4.84, 4.48, 33.35], [4.04, 6.08, 31.2], [3.24, 3.68, 31.2], [2.44, 5.28, 29.05], [4.84, 4.48, 28.17], [2.44, 5.28, 26.2], [4.84, 4.48, 25.33], [4.04, 6.08, 23.16], [3.24, 3.68, 23.15], [2.42, 5.28, 21.03], [4.89, 4.48, 19.99], [7.24, 3.68, 34.29], [1.64, 2.88, 33.35], [0.84, 4.48, 31.2], [0.04, 2.08, 31.2], [7.24, 3.68, 29.05], [1.64, 2.88, 28.17], [7.24, 3.68, 26.2], [1.64, 2.88, 25.33], [0.84, 4.48, 23.18], [0.04, 2.08, 23.2], [7.24, 3.66, 21.11], [1.58, 2.89, 19.87]], "relaxed_positions_A": [[8.0, 0.01, 6.67], [2.0, 2.01, 9.28], [0.0, 0.0, 11.96], [1.99, 1.94, 14.64], [0.63, -0.06, 17.81], [8.0, 4.01, 6.67], [2.0, 6.01, 9.28], [0.0, 4.0, 11.96], [1.95, 6.03, 14.68], [7.39, 4.05, 17.82], [4.0, 0.01, 6.67], [6.0, 2.01, 9.28], [4.0, 0.0, 11.96], [6.04, 2.05, 14.64], [4.62, 0.16, 17.52], [4.0, 4.01, 6.67], [6.0, 6.01, 9.28], [4.0, 4.0, 11.96], [6.02, 5.96, 14.68], [3.41, 3.88, 17.52], [4.02, 2.03, 34.44], [6.42, 1.23, 33.5], [5.62, 2.83, 31.34], [4.82, 0.43, 31.34], [4.02, 2.02, 29.19], [6.42, 1.23, 28.32], [4.02, 2.03, 26.35], [6.42, 1.23, 25.48], [5.61, 2.82, 23.29], [4.82, 0.43, 23.27], [4.02, 2.02, 21.12], [6.45, 1.19, 19.99], [5.62, 6.83, 34.44], [0.02, 6.03, 33.5], [7.22, 7.63, 31.34], [6.42, 5.23, 31.34], [5.62, 6.83, 29.19], [0.02, 6.03, 28.32], [5.62, 6.83, 26.35], [0.02, 6.03, 25.48], [7.21, 7.62, 23.3], [6.42, 5.23, 23.3], [5.63, 6.81, 21.15], [0.02, 6.02, 20.13], [0.82, 0.43, 34.44], [3.22, 7.63, 33.5], [2.42, 1.23, 31.34], [1.62, 6.83, 31.34], [0.82, 0.42, 29.19], [3.22, 7.63, 28.32], [0.82, 0.43, 26.35], [3.22, 7.63, 25.48], [2.43, 1.23, 23.29], [1.62, 6.82, 23.3], [0.81, 0.45, 21.22], [3.15, 7.64, 20.06], [2.42, 5.23, 34.44], [4.82, 4.43, 33.5], [4.02, 6.03, 31.34], [3.22, 3.63, 31.34], [2.42, 5.22, 29.19], [4.82, 4.43, 28.32], [2.42, 5.23, 26.35], [4.82, 4.43, 25.48], [4.02, 6.03, 23.28], [3.22, 3.62, 23.27], [2.41, 5.23, 21.15], [4.88, 4.41, 20.06], [7.22, 3.63, 34.44], [1.62, 2.83, 33.5], [0.82, 4.43, 31.34], [0.02, 2.03, 31.34], [7.22, 3.62, 29.19], [1.62, 2.83, 28.32], [7.22, 3.63, 26.35], [1.62, 2.83, 25.48], [0.83, 4.43, 23.3], [0.02, 2.03, 23.31], [7.23, 3.6, 21.23], [1.6, 2.86, 20.0]], "largest_force_eV_per_A": 0.071}, "notes_on_the_results": {"warnings": ["ZrSiS has few states at its Fermi level, which its faces, strain or doping can therefore move, and it's calculated without spin–orbit coupling."]}, "run_times": ["structure search with the learned potential PET-MAD and D3 (80 atoms): 151 s on 16 vCPUs (AMD EPYC).", "r²SCAN+rVV10 relaxation of a slab in our DFT code, 2 runs (20 to 80 atoms): 53 to 767 s each on 16 vCPUs (AMD EPYC).", "r²SCAN+rVV10 single point of a slab in our DFT code (80 atoms): 472 s on 60 vCPUs (Intel Xeon).", "r²SCAN+rVV10 single point of a slab in our DFT code (20 atoms): 243 s on 16 vCPUs (AMD EPYC).", "r²SCAN+rVV10 relaxation of a slab in our DFT code (60 atoms): 25 s on 16 vCPUs (AMD EPYC).", "r²SCAN+rVV10 single point of a slab in our DFT code (60 atoms): 104 s on 16 vCPUs (AMD EPYC)."]}